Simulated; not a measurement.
{"series": "Wet etching of Ge(SiH₃)(OH)₂–SiH₃, with no further water molecules", "what_changes": "the etchant", "about": "These values are gathered from the members' own records, and the series may have further members that aren't given here. A pair of members is compared in the methods that have both. The methods disagree on it if two put it in opposite orders, each by more than any stated margin, and it's otherwise too close to tell if one is within that margin. Signs are counted likewise. A percentage is null where the mean size is within the margin. Agreement between methods doesn't show that they're right.", "quantities": [{"quantity": "the free-energy barrier at 25 °C, in kJ/mol, as the largest rise from the separate reactants, their complex or an intermediate", "methods_and_checks": ["Each cluster is a free molecule, whose name gives the bond that breaks after a dash, or as atoms 1 and 2 of its SMILES, and one step's rate isn't a film's etch rate. The functionals' values are def2-TZVPD single points by PySCF 2.15.1, in SMD water unless another continuum is named, on B3LYP-D4's structures, which a learned potential proposed, and with B3LYP-D4's vibrations. Any CCSD(T) is Psi4 1.11's DLPNO, with MP2's correction to the basis limit and ωB97M-V's solvation. The separate reactants are the cluster alone, and the etchant with its waters, each at 1 mol/L but for water, which is pure. Every method's barrier is along the path whose top is the lowest found by ωB97M-V, though it may start from a minimum beside that path, and every method's highest free energy is on that same path, which needn't be the lowest by the other methods. These calculations missed their check against measurements. ωB97M-V's barriers are 13 kJ/mol (17%) off on average for molecules in water, and order 49 of 53 clearly different pairs rightly, but its differences are about as far off as the measured ones are large. Against films' etch rates it's 27 kJ/mol (30%) off for Si, Ge and their compounds, and 44 (54%) too low for metals' oxides. It orders only 24 of 35 clear pairs of films rightly, and wrongly makes nitride faster than silica in dilute HF, and Ge slower than Si in H₂O₂.", {"for": ["OH⁻", "F⁻", "HF₂⁻", "HO₂⁻, as an oxidant"], "about": "The continuum alone hydrates a small ion too weakly, so with few waters the separate reactants lie too high, by tens of kJ/mol where there are none, and the levels above them are too low. The barrier can still be much higher, with so little water to carry a proton or hydrate the group that leaves."}, {"for": ["OH⁻"], "about": "Water's own path also runs in such a bath, so a barrier above water's doesn't mean that this etchant slows the step."}, {"for": ["H₂O₂, as an oxidant", "HO₂⁻, as an oxidant"], "about": "In our oxidations by peroxides, ωB97M-V is on average 14 kJ/mol (about 12% of the barrier) above CCSD(T) at 100 highest saddles whose O–O is over 1.7 Å, by up to 49, but on average level with it at 292 shorter ones. So a barrier with a long O–O is probably too high, and its choice between two mechanisms with unlike O–O lengths is unreliable."}, {"for": ["H₂O₂, as an oxidant", "HO₂⁻, as an oxidant"], "about": "The products' complex is the lowest oxidised form that was found, which may lie further steps beyond the last saddle."}], "members": [{"member": "water", "note": "Direct.", "ωB97M-V": 180.3, "PBE0-D3(BJ)": 176.7, "r²SCAN-D4": 173.6, "LC-ωPBE-D3(BJ)": 195.0, "CCSD(T)": 195.2, "ωB97M-V in C-PCM": 183.7}, {"member": "OH⁻", "note": "Associative.", "ωB97M-V": 51.8, "PBE0-D3(BJ)": 53.5, "r²SCAN-D4": 47.7, "LC-ωPBE-D3(BJ)": 58.7, "CCSD(T)": 61.2, "ωB97M-V in C-PCM": 43.3}, {"member": "HF", "note": "Direct.", "ωB97M-V": 177.2, "PBE0-D3(BJ)": 177.0, "r²SCAN-D4": 159.3, "LC-ωPBE-D3(BJ)": 182.5, "CCSD(T)": 191.4, "ωB97M-V in C-PCM": 178.9}, {"member": "F⁻", "note": "Associative.", "ωB97M-V": 82.6, "PBE0-D3(BJ)": 73.7, "r²SCAN-D4": 74.4, "LC-ωPBE-D3(BJ)": 86.3, "CCSD(T)": 77.4, "ωB97M-V in C-PCM": 82.0}, {"member": "HF₂⁻", "note": "Associative.", "ωB97M-V": 115.9, "PBE0-D3(BJ)": 120.0, "r²SCAN-D4": 117.7, "LC-ωPBE-D3(BJ)": 136.6, "CCSD(T)": 122.6, "ωB97M-V in C-PCM": 112.0}, {"member": "H₂O₂, as an oxidant", "note": "Oxidation in several steps.", "ωB97M-V": 110.2, "PBE0-D3(BJ)": 111.4, "r²SCAN-D4": 102.2, "LC-ωPBE-D3(BJ)": 129.6, "CCSD(T)": 121.4, "ωB97M-V in C-PCM": 112.8}, {"member": "HO₂⁻, as an oxidant", "note": "Oxidation in several steps.", "ωB97M-V": 36.9, "CCSD(T)": 31.4, "ωB97M-V in C-PCM": 41.8}]}, {"quantity": "the path's highest free energy above the separate reactants at 25 °C, in kJ/mol", "methods_and_checks": ["Each cluster is a free molecule, whose name gives the bond that breaks after a dash, or as atoms 1 and 2 of its SMILES, and one step's rate isn't a film's etch rate. The functionals' values are def2-TZVPD single points by PySCF 2.15.1, in SMD water unless another continuum is named, on B3LYP-D4's structures, which a learned potential proposed, and with B3LYP-D4's vibrations. Any CCSD(T) is Psi4 1.11's DLPNO, with MP2's correction to the basis limit and ωB97M-V's solvation. The separate reactants are the cluster alone, and the etchant with its waters, each at 1 mol/L but for water, which is pure. Every method's barrier is along the path whose top is the lowest found by ωB97M-V, though it may start from a minimum beside that path, and every method's highest free energy is on that same path, which needn't be the lowest by the other methods. These calculations missed their check against measurements. ωB97M-V's barriers are 13 kJ/mol (17%) off on average for molecules in water, and order 49 of 53 clearly different pairs rightly, but its differences are about as far off as the measured ones are large. Against films' etch rates it's 27 kJ/mol (30%) off for Si, Ge and their compounds, and 44 (54%) too low for metals' oxides. It orders only 24 of 35 clear pairs of films rightly, and wrongly makes nitride faster than silica in dilute HF, and Ge slower than Si in H₂O₂.", {"for": ["OH⁻", "F⁻", "HF₂⁻", "HO₂⁻, as an oxidant"], "about": "The continuum alone hydrates a small ion too weakly, so with few waters the separate reactants lie too high, by tens of kJ/mol where there are none, and the levels above them are too low. The barrier can still be much higher, with so little water to carry a proton or hydrate the group that leaves."}, {"for": ["OH⁻"], "about": "Water's own path also runs in such a bath, so a barrier above water's doesn't mean that this etchant slows the step."}, {"for": ["H₂O₂, as an oxidant", "HO₂⁻, as an oxidant"], "about": "In our oxidations by peroxides, ωB97M-V is on average 14 kJ/mol (about 12% of the barrier) above CCSD(T) at 100 highest saddles whose O–O is over 1.7 Å, by up to 49, but on average level with it at 292 shorter ones. So a barrier with a long O–O is probably too high, and its choice between two mechanisms with unlike O–O lengths is unreliable."}, {"for": ["H₂O₂, as an oxidant", "HO₂⁻, as an oxidant"], "about": "The products' complex is the lowest oxidised form that was found, which may lie further steps beyond the last saddle."}], "members": [{"member": "water", "ωB97M-V": 180.3, "PBE0-D3(BJ)": 176.7, "r²SCAN-D4": 173.6, "LC-ωPBE-D3(BJ)": 195.0, "CCSD(T)": 195.2, "ωB97M-V in C-PCM": 183.7}, {"member": "OH⁻", "ωB97M-V": 27.0, "PBE0-D3(BJ)": 21.2, "r²SCAN-D4": 8.9, "LC-ωPBE-D3(BJ)": 35.0, "CCSD(T)": 31.0, "ωB97M-V in C-PCM": -0.9}, {"member": "HF", "ωB97M-V": 175.9, "PBE0-D3(BJ)": 171.8, "r²SCAN-D4": 153.6, "LC-ωPBE-D3(BJ)": 180.0, "CCSD(T)": 191.4, "ωB97M-V in C-PCM": 176.6}, {"member": "F⁻", "ωB97M-V": 50.3, "PBE0-D3(BJ)": 46.5, "r²SCAN-D4": 34.8, "LC-ωPBE-D3(BJ)": 64.5, "CCSD(T)": 52.7, "ωB97M-V in C-PCM": 51.0}, {"member": "HF₂⁻", "ωB97M-V": 115.9, "PBE0-D3(BJ)": 120.0, "r²SCAN-D4": 113.4, "LC-ωPBE-D3(BJ)": 136.6, "CCSD(T)": 122.6, "ωB97M-V in C-PCM": 112.0}, {"member": "H₂O₂, as an oxidant", "ωB97M-V": 110.2, "PBE0-D3(BJ)": 111.4, "r²SCAN-D4": 102.2, "LC-ωPBE-D3(BJ)": 129.6, "CCSD(T)": 121.4, "ωB97M-V in C-PCM": 112.8}, {"member": "HO₂⁻, as an oxidant", "ωB97M-V": 1.5, "PBE0-D3(BJ)": -0.6, "r²SCAN-D4": -9.0, "CCSD(T)": 3.8, "ωB97M-V in C-PCM": -19.5}]}, {"quantity": "the free energy of the whole reaction with the neutral reagent, between separate molecules with no explicit water at 25 °C, in kJ/mol", "methods_and_checks": ["Each cluster is a free molecule, whose name gives the bond that breaks after a dash, or as atoms 1 and 2 of its SMILES, and one step's rate isn't a film's etch rate. The functionals' values are def2-TZVPD single points by PySCF 2.15.1, in SMD water unless another continuum is named, on B3LYP-D4's structures, which a learned potential proposed, and with B3LYP-D4's vibrations. Any CCSD(T) is Psi4 1.11's DLPNO, with MP2's correction to the basis limit and ωB97M-V's solvation. The separate reactants are the cluster alone, and the etchant with its waters, each at 1 mol/L but for water, which is pure.", "Against eight measured equilibria, ωB97M-V's net reactions are 28 kJ/mol (109%) too favourable for the four in which HF replaces a borate's OH, and 6 (47%) off on average for the rest.", {"for": ["HF"], "about": "Against the NBS tables (Wagman et al., J. Phys. Chem. Ref. Data 11, Suppl. 2, 1982), ωB97M-V in SMD hydrates a lone HF 14 kJ/mol (43%) too weakly, and a water 4 kJ/mol (16%) too strongly, which by itself makes the side with HF too high."}], "members": [{"member": "water", "ωB97M-V": -41.9, "PBE0-D3(BJ)": -27.2, "r²SCAN-D4": -40.2, "LC-ωPBE-D3(BJ)": -33.3, "CCSD(T)": -37.3, "ωB97M-V in C-PCM": -43.0}, {"member": "HF", "ωB97M-V": -73.9, "PBE0-D3(BJ)": -56.6, "r²SCAN-D4": -72.8, "LC-ωPBE-D3(BJ)": -64.5, "CCSD(T)": -65.0, "ωB97M-V in C-PCM": -73.4}, {"member": "H₂O₂, as an oxidant", "ωB97M-V": -456.6, "PBE0-D3(BJ)": -434.8, "r²SCAN-D4": -448.8, "LC-ωPBE-D3(BJ)": -449.6, "CCSD(T)": -465.3, "ωB97M-V in C-PCM": -457.1}], "agreement": {"margin": 4.0, "all methods": {"on_each_member's_sign": {"agree": 3, "disagree": 0}, "on_each_pair's_order": {"agree": 3, "disagree": 0}}, "PBE0-D3(BJ) against ωB97M-V": {"on_each_member's_sign": {"agree": 3, "disagree": 0}, "on_each_pair's_order": {"agree": 3, "disagree": 0}, "mean_difference": 17.9, "mean_absolute_difference_as_percent_of_the_mean_size": 9.4, "mean_absolute_difference_in_changes_between_members_as_percent_of_their_mean_size": 1.7}, "r²SCAN-D4 against ωB97M-V": {"on_each_member's_sign": {"agree": 3, "disagree": 0}, "on_each_pair's_order": {"agree": 3, "disagree": 0}, "mean_difference": 3.53, "mean_absolute_difference_as_percent_of_the_mean_size": 1.9, "mean_absolute_difference_in_changes_between_members_as_percent_of_their_mean_size": 1.6}, "LC-ωPBE-D3(BJ) against ωB97M-V": {"on_each_member's_sign": {"agree": 3, "disagree": 0}, "on_each_pair's_order": {"agree": 3, "disagree": 0}, "mean_difference": 8.33, "mean_absolute_difference_as_percent_of_the_mean_size": 4.4, "mean_absolute_difference_in_changes_between_members_as_percent_of_their_mean_size": 0.6}, "CCSD(T) against ωB97M-V": {"on_each_member's_sign": {"agree": 3, "disagree": 0}, "on_each_pair's_order": {"agree": 3, "disagree": 0}, "mean_difference": 1.6, "mean_absolute_difference_as_percent_of_the_mean_size": 3.9, "mean_absolute_difference_in_changes_between_members_as_percent_of_their_mean_size": 4.2}, "ωB97M-V in C-PCM against ωB97M-V": {"on_each_member's_sign": {"agree": 3, "disagree": 0}, "on_each_pair's_order": {"agree": 3, "disagree": 0}, "mean_difference": -0.367, "mean_absolute_difference_as_percent_of_the_mean_size": 0.4, "mean_absolute_difference_in_changes_between_members_as_percent_of_their_mean_size": 0.4}}}]}